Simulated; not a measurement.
{"formula": "Y3AgIn3", "space_group": "C2/m", "property": "orbital make-up of the electronic states", "method": {"name": "r²SCAN, with Löwdin's projections of the states", "program": "our DFT code", "known_error": "In our tests on 61 crystals, our DFT code and VASP agreed within 0.05 eV on a centre and 1 point on a share nine times in ten, but another choice of orbitals often changes a share by 10 to 60% of itself, and typically moves a centre by 0.1 eV, or by 0.3 for an early metal's d and 0.7 for a metal's p."}, "notes": ["Our DFT code projects the states on free atoms' orbitals, made orthogonal by Löwdin's method, and our own script averages over energy, so counts and shares are approximate.", "A shell's centre is the mean energy of the middle 80% of its filled states, over all its element's atoms, and its marks are the means around their 10% and 90% points. Its count includes its share of the bonds, so a formally empty shell has one too.", "Energies are from the Fermi level, and states are counted down to −12 eV, or −17 for Y 4d, In 5s and In 5p. A shell may have gaps between its marks, so its centre is a mean and needn't be a level. Weight in a distant band can pull a mark far out, and the centre too.", "Densities of states are of both spins, and are converged to about 5%, except beside narrow peaks and in dips. Those at the Fermi level are averaged over about 0.1 eV, so beside a steep edge they take in its tail.", "The rest of the states lies in shells that aren't named, such as most elements' outer s, or in no orbital, as between the atoms. Most metals' empty p shells aren't projected on, so their neighbours' counts and shares take in part of that weight.", "The d shell of Y is wide enough to take in part of the neighbours' states, so its weight in the filled states and at the Fermi level can be too high.", "These states are calculated without spin–orbit coupling, which would split In 5p."], "structure": {"cell": {"a": 11.228, "b": 4.632, "c": 15.035, "beta": 109.17}, "sites": [["Y", "4i", 0.0377, 0, 0.3837], ["Y", "4i", 0.1005, 0, 0.9225], ["Y", "4i", 0.2321, 0, 0.2266], ["Ag", "4i", 0.259, 0, 0.6125], ["In", "4i", 0.3658, 0, 0.4536], ["In", "4i", 0.382, 0, 0.9245], ["In", "4i", 0.4819, 0, 0.768]], "relaxed_in": "r²SCAN", "starting_structure": "a calculated one from the Alexandria database"}, "values": {"filled_shells": {"Y 4d": {"electrons_per_atom": 1.9, "centre_eV": -1.68, "lower_mark_eV": -5.4, "upper_mark_eV": -0.3}, "Ag 4d": {"electrons_per_atom": 9.7, "centre_eV": -5.16, "lower_mark_eV": -5.7, "upper_mark_eV": -4.5}, "In 5s": {"electrons_per_atom": 1.2, "centre_eV": -5.77, "lower_mark_eV": -7.5, "upper_mark_eV": -2.6}, "In 5p": {"electrons_per_atom": 2.6, "centre_eV": -1.94, "lower_mark_eV": -5.3, "upper_mark_eV": -0.5}}, "states_at_the_fermi_level_per_eV_per_atom": 0.59, "mean_states_per_eV_per_atom_in_ranges_from_the_fermi_level": {"−1.5 to 0 eV": 0.74, "−0.3 to 0 eV": 0.48, "0 to 0.3 eV": 0.76, "0 to 1.5 eV": 0.6}, "shares_at_the_fermi_level_percent": {"Y 4d": 68, "In 5p": 23, "Ag 4d": 2, "In 5s": 1, "the rest": 6}, "states_at_the_fermi_level_per_eV_per_atom_of_its_element": {"Y 4d": 0.94, "Ag 4d": 0.069, "In 5s": 0.017, "In 5p": 0.32}}, "ground_state": {"method": "r²SCAN", "program": "our DFT code", "energy_above_hull_meV_per_atom": 18, "magnetic_order": "none"}, "notes_on_the_results": {"notes": ["Within 1.5 eV of the Fermi level the density of states, per eV and atom and averaged over about 0.1 eV, is highest (1.03) at −0.70 eV. It stays above half of that from −1.73 to −0.33 eV, which reaches beyond those 1.5 eV. Within 1.5 eV of the Fermi level it is lowest (0.45) at +1.40 eV."]}, "run_times": {"this_property": ["Our DFT code, r²SCAN single point with density of states (14 atoms, 9×9×9 k-mesh, 16×16×16 k-mesh for the density of states): 3.4 min on 16 vCPUs (AMD EPYC)."]}}